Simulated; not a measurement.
{"formula": "MnTi4Se8", "space_group": "F-43m", "property": "electric field gradients and quadrupole couplings", "method": {"name": "r²SCAN", "program": "dft", "known_error": "In our tests on 74 crystals, none a known magnet or with a U, 83 quadrupole couplings lay typically 10% from the measured ones, but small ones can be far off, and in four salts with nearly degenerate d orbitals Fe's Mössbauer splittings were mostly 1.6 to 3 times too large."}, "notes": ["The gradients are for atoms at rest. Vzz is the tensor's principal value of largest size. A coupling is the size of eQVzz/h, for the isotope's tabulated quadrupole moment Q (Stone, IAEA, INDC(NDS)-0833, 2021). A site's number counts its element's sites in the structure's order.", "The gradients are those of the magnetic state, whose order, uneven filling of the orbitals or slight distortion can give a site a gradient or an asymmetry that the structure's symmetry forbids. Where it makes a site's atoms differ, the largest is given. An NQR line leaves out the hyperfine field of that order, which would split it.", "The remaining notes are on the crystal's structure and ground state.", "Without a U, r²SCAN can turn an insulating sulfide or selenide with moments into a metal, as r²SCAN did GaV₄S₈ in our tests, though most such metals had no gap in HSE06 either.", "r²SCAN can give a metal moments that are too large, or that the real one lacks, and can choose the wrong order."], "caution": "Some of these results are doubtful; see the notes after them.", "structure": {"cell": {"a": 10.575}, "sites": [["Mn", "4a", 0, 0, 0], ["Ti", "16e", 0.3844, 0.3844, 0.3844], ["Se", "16e", 0.1346, 0.1346, 0.1346], ["Se", "16e", 0.6233, 0.6233, 0.6233]], "relaxed_in": "r²SCAN", "starting_structure": "a calculated one from the Alexandria database"}, "values": {"sites": {"Mn": {"Vzz_1e21_V_per_m2": 0.23, "asymmetry": 0.0, "isotope": "55Mn", "quadrupole_coupling_size_MHz": 1.83, "highest_NQR_line_MHz": 0.55}, "Ti": {"Vzz_1e21_V_per_m2": 1.91, "asymmetry": 0.07, "Vzz_axis": "at 63° to its shortest bond (to Se)", "isotope": "49Ti", "quadrupole_coupling_size_MHz": 11.4, "highest_NQR_line_MHz": 2.44}, "Se1": {"Vzz_1e21_V_per_m2": 1.36, "asymmetry": 0.73}, "Se2": {"Vzz_1e21_V_per_m2": -0.82, "asymmetry": 0.84}}}, "ground_state": {"method": "r²SCAN", "program": "dft", "energy_above_hull_meV_per_atom": 31, "magnetic_order": "ferromagnetic"}, "notes_on_the_results": {"notes": ["Among the atoms of Ti, Vzz lies along 4 different directions.", "At Mn, Se1 and Se2, a coarser mesh of k-points may change the gradient by up to a quarter, or by 0.04 × 10²¹ V/m² where it is small.", "Where the asymmetry is near 1, Vzz's sign and axis say little.", "The remaining notes are on the crystal's structure and ground state.", "The crystal lies 31 meV per atom above another structure of this formula, one built by analogy with a form of FeTi₄Se₈, in space group C2/m.", "A distortion to a lower symmetry strains the crystal by up to 0.4% and shifts atoms by up to 0.05 Å, which is averaged out in the structure that is given."]}, "run_times": {"this_property": ["r²SCAN single point with electric field gradients, 2 runs (13 atoms, spin-polarised): 96 s (7×7×7 k-mesh) and 3.2 min (9×9×9 k-mesh) on 16 vCPUs (Intel Xeon)."]}}